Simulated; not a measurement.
{"formula": "Mg3Rh5", "space_group": "Cmmm", "property": "orbital make-up of the electronic states", "method": {"name": "r²SCAN, with Löwdin's projections of the states", "program": "our DFT code", "known_error": "In our tests on 61 crystals, our DFT code and VASP agreed within 0.05 eV on a centre and 1 point on a share nine times in ten, but another choice of orbitals often changes a share by 10 to 60% of itself, and typically moves a centre by 0.1 eV, or by 0.3 for an early metal's d and 0.7 for a metal's p."}, "notes": ["Our DFT code projects the states on free atoms' orbitals, made orthogonal by Löwdin's method, and our own script averages over energy, so counts and shares are approximate.", "A shell's centre is the mean energy of the middle 80% of its filled states, over all its element's atoms, and its marks are the means around their 10% and 90% points. Its count includes its share of the bonds, so a formally empty shell has one too.", "Energies are from the Fermi level, and states are counted down to −12 eV. A shell may have gaps between its marks, so its centre is a mean and needn't be a level. Weight in a distant band can pull a mark far out, and the centre too.", "Densities of states are of both spins, and are converged to about 5%, except beside narrow peaks and in dips. Those at the Fermi level are averaged over about 0.1 eV, so beside a steep edge they take in its tail.", "The rest of the states lies in shells that aren't named, such as most elements' outer s, or in no orbital, as between the atoms. Most metals' empty p shells aren't projected on, so their neighbours' counts and shares take in part of that weight."], "caution": "The crystal's structure or ground state is in some doubt; see the notes after the results.", "values": {"filled_shells": {"Rh 4d": {"electrons_per_atom": 8.5, "centre_eV": -2.35, "lower_mark_eV": -4.3, "upper_mark_eV": -0.6}}, "states_at_the_fermi_level_per_eV_per_atom": 0.97, "mean_states_per_eV_per_atom_in_ranges_from_the_fermi_level": {"−1.5 to 0 eV": 1.24, "−0.3 to 0 eV": 0.85, "0 to 0.3 eV": 0.87, "0 to 1.5 eV": 0.47}, "shares_at_the_fermi_level_percent": {"Rh 4d": 87, "the rest": 13}, "states_at_the_fermi_level_per_eV_per_atom_of_its_element": {"Rh 4d": 1.34}}, "structure": {"cell": {"a": 6.115, "b": 8.691, "c": 4.364}, "sites": [["Mg", "2a", 0, 0, 0], ["Mg", "4j", 0, 0.2511, 0.5], ["Rh", "2b", 0.5, 0, 0], ["Rh", "4e", 0.25, 0.25, 0], ["Rh", "4h", 0.254, 0, 0.5]], "relaxed_in": "r²SCAN", "starting_structure": "a calculated one from the Alexandria database"}, "ground_state": {"method": "r²SCAN", "program": "our DFT code", "energy_above_hull_meV_per_atom": 75, "magnetic_order": "antiferromagnetic", "kind_of_order_is_decided_in_this_method": false}, "notes_on_the_results": {"notes": ["Within 1.5 eV of the Fermi level the density of states, per eV and atom and averaged over about 0.1 eV, is highest (1.75) at −1.40 eV. It stays above half of that from −2.12 to −0.28 eV, which reaches beyond those 1.5 eV. Within 1.5 eV of the Fermi level it is lowest (0.16) at +1.25 eV.", "The remaining notes are on the crystal's structure and ground state.", "The magnetic order is undecided, since the lowest states are too close to rank with confidence. DFT often gives a metal weak moments that the real one lacks, so this one's may not be real.", "In its magnetic order, a distortion strains the crystal by up to 0.2%, which is averaged out in the structure that is given.", "The ground state leaves out spin–orbit coupling, which is strong on Rh, and can change or remove the moments, and with them the order and any gap."]}, "run_times": {"this_property": ["Our DFT code, r²SCAN single point with density of states, 2 runs (16 atoms, 1,365-point k-mesh for the density of states, spin-polarised): 2.5 min (224 k-points) and 4.9 min (720 k-points) on 16 vCPUs (AMD EPYC)."]}}